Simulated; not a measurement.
{"formula": "C18H14Te", "space_group": "C2/c", "property": "electric field gradients and quadrupole couplings", "method": {"name": "r²SCAN+rVV10", "program": "dft", "known_error": "In our tests on 74 crystals, 83 quadrupole couplings of various elements lay typically 10% from the measured ones, and within 25% four times in five, though small ones can be far off."}, "notes": ["The gradients are for atoms at rest. Vzz is the tensor's principal value of largest size. A coupling is the size of eQVzz/h, for the isotope's tabulated quadrupole moment Q (Stone, IAEA, INDC(NDS)-0833, 2021). A site's number counts its element's sites in the structure's order.", "Spin–orbit coupling is left out, which can move the gradients at and beside Te. In our tests it moved some heavy elements' by next to nothing, and Bi's in Bi₂Se₃ by over half.", "Our tests had no ²H. Where water or a CH₃, NH₃ or NH₄ group turns, a measured coupling is an average, and can be far smaller.", "The remaining notes are on the crystal's structure and ground state.", "In a crystal of molecules, the gap in r²SCAN+rVV10 was typically 35 to 45% narrower than by G₀W₀ in our tests."], "caution": "Some of these results are doubtful; see the notes after them.", "values": {"sites": {"C1": {"Vzz_1e21_V_per_m2": -1.42, "asymmetry": 0.36}, "C2": {"Vzz_1e21_V_per_m2": -2.43, "asymmetry": 0.79}, "C3": {"Vzz_1e21_V_per_m2": 3.19, "asymmetry": 0.18}, "C4": {"Vzz_1e21_V_per_m2": -1.88, "asymmetry": 0.93}, "C5": {"Vzz_1e21_V_per_m2": 2.86, "asymmetry": 0.1}, "C6": {"Vzz_1e21_V_per_m2": 2.91, "asymmetry": 0.21}, "C7": {"Vzz_1e21_V_per_m2": 3.18, "asymmetry": 0.28}, "C8": {"Vzz_1e21_V_per_m2": 2.64, "asymmetry": 0.23}, "C9": {"Vzz_1e21_V_per_m2": 0.64, "asymmetry": 0.08}, "H1": {"Vzz_1e21_V_per_m2": 2.84, "asymmetry": 0.06, "Vzz_axis": "towards a neighbouring C", "isotope": "2H", "quadrupole_coupling_size_MHz": 0.197, "highest_NQR_line_MHz": 0.15}, "H2": {"Vzz_1e21_V_per_m2": 2.82, "asymmetry": 0.06, "Vzz_axis": "towards a neighbouring C", "isotope": "2H", "quadrupole_coupling_size_MHz": 0.195, "highest_NQR_line_MHz": 0.149}, "H3": {"Vzz_1e21_V_per_m2": 2.84, "asymmetry": 0.06, "Vzz_axis": "towards a neighbouring C", "isotope": "2H", "quadrupole_coupling_size_MHz": 0.197, "highest_NQR_line_MHz": 0.151}, "H4": {"Vzz_1e21_V_per_m2": 2.74, "asymmetry": 0.02, "Vzz_axis": "towards a neighbouring C", "isotope": "2H", "quadrupole_coupling_size_MHz": 0.189, "highest_NQR_line_MHz": 0.143}, "H5": {"Vzz_1e21_V_per_m2": 2.88, "asymmetry": 0.08, "Vzz_axis": "towards a neighbouring C", "isotope": "2H", "quadrupole_coupling_size_MHz": 0.199, "highest_NQR_line_MHz": 0.153}, "H6": {"Vzz_1e21_V_per_m2": 2.86, "asymmetry": 0.03, "Vzz_axis": "towards a neighbouring C", "isotope": "2H", "quadrupole_coupling_size_MHz": 0.198, "highest_NQR_line_MHz": 0.15}, "H7": {"Vzz_1e21_V_per_m2": 2.78, "asymmetry": 0.03, "Vzz_axis": "towards a neighbouring C", "isotope": "2H", "quadrupole_coupling_size_MHz": 0.192, "highest_NQR_line_MHz": 0.146}, "Te": {"Vzz_1e21_V_per_m2": -104, "asymmetry": 0.49}}}, "structure": {"cell": {"a": 25.355, "b": 4.868, "c": 11.205, "beta": 100.54}, "sites": [["C", "8f", 0.0436, 0.1687, 0.3564], ["C", "8f", 0.0716, 0.3428, 0.415], ["C", "8f", 0.1011, 0.3493, 0.0892], ["C", "8f", 0.1063, 0.4521, 0.975], ["C", "8f", 0.1366, 0.1528, 0.1463], ["C", "8f", 0.1475, 0.3488, 0.9192], ["C", "8f", 0.1779, 0.0516, 0.0917], ["C", "8f", 0.1825, 0.1521, 0.9772], ["C", "8f", 0.2161, 0.163, 0.6518], ["H", "8f", 0.0691, 0.4256, 0.1327], ["H", "8f", 0.1319, 0.0771, 0.2349], ["H", "8f", 0.1515, 0.4261, 0.8305], ["H", "8f", 0.2009, 0.3688, 0.6251], ["H", "8f", 0.2146, 0.0754, 0.9342], ["H", "8f", 0.2215, 0.151, 0.7504], ["H", "8f", 0.2554, 0.1421, 0.626], ["Te", "4e", 0, 0.882, 0.25]], "relaxed_in": "r²SCAN+rVV10", "starting_structure": "a measured one from the Crystallography Open Database"}, "ground_state": {"method": "r²SCAN+rVV10", "program": "dft", "energy_above_hull_meV_per_atom": 285, "magnetic_order": "none"}, "notes_on_the_results": {"notes": ["Where the asymmetry is near 1, Vzz's sign and axis say little."]}, "run_times": {"this_property": ["r²SCAN+rVV10 single point with electric field gradients (66 atoms, 80 k-points): 40 s on 16 vCPUs (Intel Xeon)."]}}